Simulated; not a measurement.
{"formula": "WCrFeAl", "space_group": "F-43m", "property": "plasma frequency and Fermi velocity", "method": {"name": "r²SCAN", "program": "The DFT code and BoltzTraP2 26.3.1", "known_error": "In our tests on 28 metals, its plasma frequencies missed the measured ones by 13% in the median and were mostly too high, most of all in the magnets Fe and FeSn, at 1.7 and 2.6 times the measured."}, "notes": ["BoltzTraP2 interpolated the bands from 189 irreducible k-points. The sums over the Fermi surface are at 300 K, without spin–orbit coupling, averaged over magnetic domains. The plasma frequency is Drude's, unscreened. All electrons are taken to have one mean free path λ, which isn't calculated. Correlations that make electrons heavier are left out.", "These are the figures of the magnetic order that is given, and can change much with that order.", "The remaining notes are on the crystal's structure and ground state.", "r²SCAN puts the magnetic metals Cr, Fe and Co too low in energy beside many of their compounds, so one that has been made can seem unstable, most of all where that element is among its competing phases.", "r²SCAN can give a metal moments that are too large, or that the real one lacks, and can choose the wrong order."], "caution": "The crystal's structure or ground state is in some doubt; see the notes after the results.", "values": {"plasma_frequency_eV": 2.44, "rms_fermi_velocity_1e5_m_per_s": 2.55, "resistivity_times_mean_free_path_1e-16_ohm_m2": 22.3, "spin_polarisation_of_current_percent": -36}, "structure": {"cell": {"a": 5.928}, "sites": [["W", "4a", 0, 0, 0], ["Cr", "4c", 0.25, 0.25, 0.25], ["Fe", "4d", 0.75, 0.75, 0.75], ["Al", "4b", 0.5, 0.5, 0.5]], "relaxed_in": "r²SCAN", "starting_structure": "a calculated one from the Open Quantum Materials Database"}, "ground_state": {"method": "r²SCAN", "program": "dft", "energy_above_hull_meV_per_atom": 195, "magnetic_order": "ferrimagnetic"}, "notes_on_the_results": {"notes": ["The mean plasma frequency is 1.38 eV for the majority spin and 2.01 eV for the minority spin, which add in squares. In these sums the two spins have 0.12 and 0.34 states per eV and atom, with root-mean-square velocities of 2.84 and 2.45 × 10⁵ m/s. With one relaxation time, the current's spin polarisation is 36%, in favour of the minority spin.", "The remaining notes are on the crystal's structure and ground state.", "In its magnetic order, a distortion strains the crystal by up to 0.8% and shifts atoms by up to 0.06 Å, which is averaged out in the structure that is given."]}, "run_times": {"this_property": ["r²SCAN single point with band energies, 3 runs (8 atoms, 2,048 k-points, spin-polarised): from 40 s (bands at 84 k-points) to 43 s (bands at 320 k-points) on 16 vCPUs (Intel Xeon), summing to 2.1 min.", "BoltzTraP2, band interpolation and Boltzmann transport, 2 runs (8 atoms, 13 bands): 5 s (84 irreducible k-points) and 5 s (189 irreducible k-points) on 4 vCPUs (AMD EPYC).", "Together these used 34 vCPU-minutes."]}}